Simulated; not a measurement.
{"formula": "Ag2SeO4", "space_group": "Fddd", "property": "lattice thermal conductivity", "of": {"temperature_K": 300}, "method": {"name": "the phonons' Boltzmann equation by relaxation times, with three-phonon and isotope scattering, and wave-like tunnelling between branches, on forces from r²SCAN", "program": "The DFT code and phono3py 4.13, with our own scripts for the force constants", "known_error": "In our tests near 300 K, some in PBEsol, crystals that were too anharmonic for this method or had imaginary modes came out at 0.3 to 4 times the measured value."}, "notes": ["Wavevectors q are in the reciprocal axes of the conventional cell.", "The remaining notes are on the crystal's structure and ground state.", "r²SCAN puts Cu's and Ag's filled d levels too high, so such a compound's gap is typically 0.8 to 1.5 eV too narrow, and can close."], "caution": "Some of these results are doubtful; see the notes after them.", "structure": {"origin_choice": 2, "cell": {"a": 5.818, "b": 11.063, "c": 12.824}, "sites": [["Ag", "16f", 0.125, 0.427, 0.125], ["Se", "8a", 0.125, 0.125, 0.125], ["O", "32h", 0.0347, 0.2856, 0.4492]], "relaxed_in": "r²SCAN", "starting_structure": "a measured one from the Crystallography Open Database"}, "values": {"conductivity_W_per_m_K": null}, "ground_state": {"method": "r²SCAN", "program": "dft", "energy_above_hull_meV_per_atom": 0, "magnetic_order": "none"}, "notes_on_the_results": {"notes": ["The conductivity isn't settled, since the fitted force constants give imaginary phonons, among them a long sound wave of 4i cm⁻¹ at q = (1/9, 0, 0) (in the Brillouin zone of Fddd), moving the atoms mostly along b, with 59% of its kinetic energy on Ag, 22% on Se and 19% on O, which may be the fit's error or a real instability.", "With the imaginary modes simply left out, phono3py gives 0.77 W/(m K) at 300 K, as a mean over directions, with principal values from 0.58 to 1.1. That is by relaxation times and tunnelling, and without four-phonon scattering. It may be far off, and counts as no value. In our test in DFT, five real crystals with modes of up to 110i cm⁻¹ came out at 0.3 to 1.9 times their measured conductivities.", "A separate calculation of its harmonic spectrum, by frozen waves, found no imaginary mode at its own wavevectors.", "The remaining notes are on the crystal's structure and ground state.", "Its cell's b ends 6% longer than in the measured structure from which it began, which is beyond the usual error."]}, "run_times": {"this_property": ["Drawing of randomly displaced supercells: 2 s on 4 vCPUs (AMD EPYC).", "r²SCAN single point, 94 runs: from 9 s (42 atoms, 12 k-points) to 53 s (70 atoms, 3×3×3 k-mesh) on 16 vCPUs, summing to 30 min.", "r²SCAN single point, 10 runs (42 atoms): from 22 s to 26 s (both of those: 2×2×2 k-mesh) on 4 vCPUs (AMD EPYC), summing to 4.1 min.", "r²SCAN DFPT permittivity and Born charges with their ground state (14 atoms, 108 k-points, further k-points of its own for the field's response): 1.8 min on 16 vCPUs (Intel Xeon).", "phono3py, harmonic phonons, after a fit of force constants to given forces (14 atoms, 540 q-points): 56 s on 16 vCPUs (Intel Xeon).", "phono3py, phonon Boltzmann transport by relaxation times with three-phonon scattering, after a fit of force constants to given forces (14 atoms, 540 q-points): 4.2 min on 16 vCPUs (AMD EPYC).", "Together these used 10 vCPU-hours."]}}